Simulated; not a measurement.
{"formula": "Ca5CuIn4", "space_group": "P4/mmm", "property": "electric field gradients and quadrupole couplings", "method": {"name": "r²SCAN", "program": "dft", "known_error": "In our tests on 74 crystals, 83 quadrupole couplings of various elements lay typically 10% from the measured ones, and within 25% four times in five, though small ones can be far off."}, "notes": ["Spin–orbit coupling is left out, which can move the gradients at and beside In. In our tests it moved some heavy elements' by next to nothing, and Bi's in Bi₂Se₃ by over half."], "caution": "Some of these results are doubtful; see the notes after them.", "values": {"sites": null}, "structure": {"cell": {"a": 3.766, "c": 19.118}, "sites": [["Ca", "1a", 0, 0, 0], ["Ca", "2g", 0, 0, 0.2052], ["Ca", "2g", 0, 0, 0.4113], ["Cu", "1d", 0.5, 0.5, 0.5], ["In", "2h", 0.5, 0.5, 0.1035], ["In", "2h", 0.5, 0.5, 0.3075]], "relaxed_in": "r²SCAN", "starting_structure": "a calculated one from the Alexandria database"}, "ground_state": {"method": "r²SCAN", "program": "dft", "energy_above_hull_meV_per_atom": 54, "magnetic_order": "none"}, "notes_on_the_results": {"notes": ["The gradients are for atoms at rest. Vzz is the tensor's principal value of largest size, in 10²¹ V/m², and η its asymmetry. C_Q is the size of eQVzz/h, for ⁶³Cu, which has spin 3/2 and Q = −220 mb (Stone, IAEA, INDC(NDS)-0833, 2021). A site's number counts its element's sites in the structure's order. None is given as a value, since a gradient at Cu didn't settle.", "The gradient at Cu didn't settle, since its Vzz of about −0.56 changes by 0.17 on a coarser mesh of k-points.", "Vzz at other sites: Ca1 −0.20, Ca2 +0.08, Ca3 +0.14, In1 −0.60, In2 −1.97. Vzz at Ca3 is unsure, since it changes much with the k-points.", "At another element's site that isn't called unsure, a coarser mesh of k-points may change the gradient by up to a quarter, or by 0.04 × 10²¹ V/m² where it is small."]}, "run_times": {"this_property": ["r²SCAN single point with electric field gradients, 2 runs (10 atoms): 12 s (676 k-points) and 24 s (1,452 k-points) on 16 vCPUs (AMD EPYC)."]}}